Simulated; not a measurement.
{"formula": "Ca2Ta2O7", "space_group": "C2", "property": "relaxed structure and ground state", "method": {"name": "PBEsol", "program": "dft", "in_general": "The crystal is relaxed with density functional theory in a plane-wave PAW code, using PBEsol, a GGA functional, with spin. DFT starts from a learned potential's guess (PET-MAD or PET-OMat) where that lies near the starting structure, and from the starting structure too where the guess goes far. A few collinear magnetic orders are tried wherever a moment survives, and the relaxation keeps the starting symmetry unless such an order lowers it. All this is at 0 K, for perfectly ordered crystals, without zero-point energy, spin–orbit coupling, a Hubbard U or long-range dispersion forces."}, "structure": {"cell": {"a": 12.689, "b": 7.362, "c": 42.374, "beta": 95.65}, "sites": [["Ca", "2a", 0, 0, 0], ["Ca", "2b", 0, 0.0216, 0.5], ["Ca", "4c", 0.0274, 0.3017, 0.3561], ["Ca", "4c", 0.0711, 0.7995, 0.9268], ["Ca", "4c", 0.0753, 0.0404, 0.7158], ["Ca", "4c", 0.1088, 0.7557, 0.5663], ["Ca", "4c", 0.1004, 0.2642, 0.5718], ["Ca", "4c", 0.1241, 0.5116, 0.8613], ["Ca", "4c", 0.1292, 0.2895, 0.1386], ["Ca", "4c", 0.1195, 0.7997, 0.145], ["Ca", "4c", 0.1471, 0.5326, 0.4249], ["Ca", "4c", 0.1743, 0.7744, 0.2883], ["Ca", "4c", 0.1829, 0.2778, 0.7879], ["Ca", "4c", 0.1947, 0.2631, 0.2926], ["Ca", "4c", 0.2477, 0.2462, 0.0033], ["Ta", "2a", 0, 0.5473, 0], ["Ta", "2b", 0, 0.5165, 0.5], ["Ta", "4c", 0.0369, 0.7771, 0.3558], ["Ta", "4c", 0.0619, 0.2689, 0.9308], ["Ta", "4c", 0.0596, 0.5321, 0.2101], ["Ta", "4c", 0.065, 0.0308, 0.2189], ["Ta", "4c", 0.07, 0.5052, 0.7167], ["Ta", "4c", 0.1182, 0.0234, 0.8554], ["Ta", "4c", 0.1297, 0.0377, 0.428], ["Ta", "4c", 0.1876, 0.7823, 0.7838], ["Ta", "4c", 0.1888, 0.0158, 0.0704], ["Ta", "4c", 0.1879, 0.519, 0.0713], ["Ta", "4c", 0.2113, 0.02, 0.6415], ["Ta", "4c", 0.2107, 0.5233, 0.6408], ["Ta", "4c", 0.2489, 0.7667, 0.4976], ["O", "4c", 0.0034, 0.7057, 0.3121], ["O", "4c", 0.0028, 0.5181, 0.4532], ["O", "4c", 0.0035, 0.0157, 0.4492], ["O", "4c", 0.0159, 0.3136, 0.3039], ["O", "4c", 0.0173, 0.0332, 0.1704], ["O", "4c", 0.0183, 0.2824, 0.2163], ["O", "4c", 0.0359, 0.0641, 0.0626], ["O", "4c", 0.0419, 0.5743, 0.2573], ["O", "4c", 0.0586, 0.4217, 0.0854], ["O", "4c", 0.0569, 0.1957, 0.8849], ["O", "4c", 0.0588, 0.8025, 0.8748], ["O", "4c", 0.059, 0.9811, 0.6487], ["O", "4c", 0.06, 0.3312, 0.9751], ["O", "4c", 0.0597, 0.5182, 0.1648], ["O", "4c", 0.0647, 0.7319, 0.9769], ["O", "4c", 0.0636, 0.5964, 0.6291], ["O", "4c", 0.0671, 0.2439, 0.4063], ["O", "4c", 0.0741, 0.831, 0.4016], ["O", "4c", 0.083, 0.9809, 0.7734], ["O", "4c", 0.0936, 0.5852, 0.7965], ["O", "4c", 0.0999, 0.0273, 0.264], ["O", "4c", 0.1021, 0.3129, 0.5079], ["O", "4c", 0.1019, 0.7208, 0.5069], ["O", "4c", 0.1166, 0.7843, 0.2092], ["O", "4c", 0.1383, 0.5239, 0.0255], ["O", "4c", 0.1398, 0.762, 0.0789], ["O", "4c", 0.1404, 0.5727, 0.3641], ["O", "4c", 0.1503, 0.9271, 0.3419], ["O", "4c", 0.1549, 0.4678, 0.921], ["O", "4c", 0.1592, 0.2721, 0.6337], ["O", "4c", 0.1585, 0.3168, 0.7363], ["O", "4c", 0.1606, 0.7189, 0.7382], ["O", "4c", 0.1732, 0.0913, 0.9426], ["O", "4c", 0.1809, 0.5208, 0.6859], ["O", "4c", 0.1841, 0.9765, 0.0241], ["O", "4c", 0.1901, 0.2407, 0.8398], ["O", "4c", 0.1885, 0.9892, 0.5952], ["O", "4c", 0.1968, 0.8593, 0.8286], ["O", "4c", 0.1952, 0.0449, 0.1172], ["O", "4c", 0.2027, 0.1039, 0.207], ["O", "4c", 0.2064, 0.4637, 0.2248], ["O", "4c", 0.2134, 0.2058, 0.4564], ["O", "4c", 0.2098, 0.8213, 0.4532], ["O", "4c", 0.2261, 0.0142, 0.5136], ["O", "4c", 0.2324, 0.0405, 0.6886], ["O", "4c", 0.2319, 0.268, 0.3511], ["O", "4c", 0.2346, 0.5354, 0.5959], ["O", "4c", 0.236, 0.2637, 0.0615], ["O", "4c", 0.251, 0.4872, 0.1141]], "relaxed_in": "PBEsol", "starting_structure": "a measured one from the Crystallography Open Database", "before_relaxation": {"space_group": "C2", "cell": {"a": 12.726, "b": 7.38, "c": 42.358, "beta": 95.77}, "sites": [["Ca", "2a", 0, 0, 0], ["Ca", "2b", 0, 0.017, 0.5], ["Ca", "4c", 0.0329, 0.277, 0.3564], ["Ca", "4c", 0.0643, 0.768, 0.9269], ["Ca", "4c", 0.0737, 0.0261, 0.7142], ["Ca", "4c", 0.1011, 0.7537, 0.5693], ["Ca", "4c", 0.1043, 0.267, 0.5716], ["Ca", "4c", 0.1237, 0.515, 0.8587], ["Ca", "4c", 0.1274, 0.2707, 0.1422], ["Ca", "4c", 0.1275, 0.7757, 0.1409], ["Ca", "4c", 0.1521, 0.5176, 0.4274], ["Ca", "4c", 0.1764, 0.7809, 0.2878], ["Ca", "4c", 0.1838, 0.267, 0.7875], ["Ca", "4c", 0.1858, 0.2807, 0.2889], ["Ca", "4c", 0.2469, 0.2422, 0.0023], ["Ta", "2a", 0, 0.5389, 0], ["Ta", "2b", 0, 0.5151, 0.5], ["Ta", "4c", 0.0361, 0.7717, 0.3559], ["Ta", "4c", 0.0606, 0.2609, 0.9306], ["Ta", "4c", 0.0618, 0.5286, 0.2112], ["Ta", "4c", 0.0659, 0.0284, 0.2184], ["Ta", "4c", 0.0715, 0.5022, 0.7159], ["Ta", "4c", 0.1174, 0.017, 0.8559], ["Ta", "4c", 0.1305, 0.0341, 0.4284], ["Ta", "4c", 0.186, 0.776, 0.7839], ["Ta", "4c", 0.1892, 0.0075, 0.0707], ["Ta", "4c", 0.1894, 0.508, 0.0717], ["Ta", "4c", 0.2112, 0.021, 0.642], ["Ta", "4c", 0.2126, 0.523, 0.641], ["Ta", "4c", 0.2482, 0.7679, 0.4982], ["O", "4c", 0.0022, 0.713, 0.3122], ["O", "4c", 0.003, 0.517, 0.4538], ["O", "4c", 0.0062, 0.009, 0.4492], ["O", "4c", 0.0145, 0.316, 0.3046], ["O", "4c", 0.0176, 0.024, 0.1706], ["O", "4c", 0.0185, 0.282, 0.2163], ["O", "4c", 0.0361, 0.057, 0.0629], ["O", "4c", 0.044, 0.562, 0.2583], ["O", "4c", 0.0546, 0.426, 0.0843], ["O", "4c", 0.0563, 0.188, 0.8849], ["O", "4c", 0.0585, 0.8, 0.875], ["O", "4c", 0.0595, 0.983, 0.6489], ["O", "4c", 0.0603, 0.323, 0.9753], ["O", "4c", 0.0627, 0.512, 0.1662], ["O", "4c", 0.0661, 0.723, 0.9772], ["O", "4c", 0.0674, 0.603, 0.628], ["O", "4c", 0.0701, 0.24, 0.4066], ["O", "4c", 0.0728, 0.836, 0.402], ["O", "4c", 0.0803, 0.973, 0.7738], ["O", "4c", 0.0926, 0.579, 0.7965], ["O", "4c", 0.1, 0.034, 0.2633], ["O", "4c", 0.1004, 0.313, 0.5069], ["O", "4c", 0.1031, 0.72, 0.5064], ["O", "4c", 0.1182, 0.781, 0.2124], ["O", "4c", 0.1364, 0.515, 0.0267], ["O", "4c", 0.1399, 0.759, 0.0788], ["O", "4c", 0.1408, 0.573, 0.3629], ["O", "4c", 0.1449, 0.937, 0.3429], ["O", "4c", 0.1563, 0.454, 0.9223], ["O", "4c", 0.1603, 0.274, 0.6346], ["O", "4c", 0.16, 0.322, 0.7363], ["O", "4c", 0.1611, 0.717, 0.7388], ["O", "4c", 0.1745, 0.091, 0.9425], ["O", "4c", 0.1815, 0.52, 0.6857], ["O", "4c", 0.1834, 0.974, 0.0248], ["O", "4c", 0.1865, 0.233, 0.8399], ["O", "4c", 0.1889, 0.991, 0.596], ["O", "4c", 0.1946, 0.851, 0.8291], ["O", "4c", 0.1969, 0.041, 0.1171], ["O", "4c", 0.2046, 0.101, 0.2053], ["O", "4c", 0.208, 0.458, 0.2259], ["O", "4c", 0.2142, 0.209, 0.4563], ["O", "4c", 0.2135, 0.819, 0.4537], ["O", "4c", 0.2274, 0.013, 0.5136], ["O", "4c", 0.2336, 0.042, 0.6888], ["O", "4c", 0.2345, 0.271, 0.3513], ["O", "4c", 0.2348, 0.532, 0.5962], ["O", "4c", 0.2377, 0.262, 0.0633], ["O", "4c", 0.2466, 0.492, 0.1156]]}}, "values": {"volume_Å3_per_atom": 12.79, "density_g_per_cm3": 6.54, "formation_energy_eV_per_atom": -3.105, "band_gap_eV": 3.37, "least_direct_gap_eV": 3.49, "magnetic_order": "none"}, "measured": ["The calculation began from the structure of COD 1526160 (Grey et al., Journal of Solid State Chemistry, 2001)."], "notes_on_the_results": {"notes": ["Relaxed Ca₂Ta₂O₇: space group C2, 154 atoms in the primitive cell, 12.79 Å³ per atom, 6.54 g/cm³", "Neighbours: Ca1, Ca5, Ca6, Ca7 and Ca11 have 8 O at 2.29 to 3.02 Å [more O from 3.38 Å]. Ca2 and Ca13 have 8 O (2 at 2.16 to 2.21 and 6 at 2.51 to 2.87 Å, the nearest two 174 to 178° apart) [distorted CaO₈ hexagonal bipyramid]. Ca3 and Ca4 have 7 O at 2.18 to 2.68 Å [more O from 3.25 Å]. Ca8 has 8 O at 2.38 to 3.09 Å [1 more O at 3.46 Å]. Ca9 and Ca12 have 7 O at 2.22 to 2.79 Å [more O from 3.26 Å]. Ca10 has 8 O (7 at 2.33 to 2.85 and 1 at 3.20 Å) [1 more O at 3.53 Å]. Ca14 has 9 O (6 at 2.35 to 2.50 and 3 at 3.25 to 3.32 Å) [2 more O at 3.75 to 3.82 Å]. Ca15 has 8 O at 2.27 to 2.89 Å. Ta1, Ta2, Ta4, Ta5, Ta6, Ta8, Ta10, Ta11, Ta13, Ta14 and Ta15 have 6 O at 1.91 to 2.09 Å [TaO₆ octahedron, angles 81 to 102°]. Ta3 and Ta12 have 6 O at 1.92 to 2.03 Å [TaO₆ octahedron, angles 83 to 98°]. Ta7 and Ta9 have 6 O at 1.91 to 2.12 Å [TaO₆ octahedron, uneven bonds, angles 80 to 112°]. O1, O5, O16, O18, O32 and O33 have 2 Ta at 1.93 to 2.10 Å (129 to 143° apart) and 2 Ca (1 at 2.38 to 2.56 and 1 at 2.73 to 3.02 Å). O2, O3, O4, O11, O14, O15, O17, O21, O31, O35, O36, O37, O39 and O45 have 1 Ta at 1.91 to 2.00 Å and 3 Ca at 2.16 to 2.48 Å. O6, O8, O9, O28 and O40 have 2 Ta at 1.92 to 2.06 Å (132 to 146° apart) and 1 Ca at 2.51 to 2.80 Å. O7, O10, O12, O13, O19, O20, O22, O23, O24, O25, O26, O27, O29, O30, O34, O42, O43, O46 and O47 have 2 Ta at 1.93 to 2.12 Å (133 to 147° apart) and 2 Ca at 2.44 to 2.86 Å. O38 and O41 have 2 Ta at 1.95 to 1.99 Å (137 to 140° apart) and 2 Ca (1 at 2.54 to 2.78 and 1 at 3.09 to 3.25 Å). O44 has 2 Ta at 1.95 and 1.98 Å (140° apart) and 2 Ca at 2.87 and 2.93 Å. O48 has 2 Ta at 1.97 and 2.03 Å (136° apart) and 2 Ca at 2.46 and 2.49 Å. O49 has 2 Ta at 1.92 and 2.02 Å (146° apart) and 3 Ca (1 at 2.43, 1 at 3.20 and 1 at 3.28 Å). The shortest Ca–Ta distance is 3.33 Å, Ca–Ca 3.58 Å and Ta–Ta 3.63 Å.", "DFT ends in this structure from the starting structure.", "Formation energy: −3.105 eV per atom, from fcc Ca (space group Fm-3m), bcc Ta (space group Im-3m) and O₂ molecules.", "Magnetism: no moments survive from a start with parallel spins.", "Band gap (PBEsol): 3.37 eV, indirect, from the zone-boundary point k = (1, 0, 0) to Γ. The least direct gap is 3.49 eV, at the zone-boundary point k = (0, 0, 0.5). Here k is in the reciprocal axes of the conventional cell."]}, "run_times": {"this_calculation": ["The learned potential PET-MAD, first guess at the structure, which DFT may not use (154 atoms): 81 s on 4 vCPUs (Intel Xeon).", "PBEsol single point, 4 runs (154 atoms): from 96 s (9 k-points, spin-polarised) to 2.1 min (25 k-points) on 16 vCPUs (AMD EPYC), summing to 7.7 min.", "PBEsol relaxation, 3 runs (154 atoms, 9 k-points): from 2.1 min (10 steps) to 8.2 min (12 steps) on 16 vCPUs, summing to 13 min.", "PBEsol single point with band energies, 2 runs (154 atoms, 9 k-points): 3.6 min (bands at 24 k-points) and 6.1 min (bands at 20 k-points) on 16 vCPUs (AMD EPYC).", "Together these used 8.2 vCPU-hours."]}}